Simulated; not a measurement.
{"material": "amorphous SiO₂/largely crystalline HfO₂ with an oxide layer of Yb", "family": "dipole layers between amorphous silica and largely crystalline hafnia", "design": {"dopant": "Yb", "codopant": null, "share": 50}, "added_cations_1e14_per_cm2": {"Yb": 7.26}, "method": "Learned potentials made this structure. NEP89 quenched the two films, and PET-MAD relaxed them, and then, with every mass set to 25 u, melted the middle of the stack at 5000 K, held it at 3200 K for 4.5 ps, cooled it to 1400 K in 9 ps and then to 100 K, and relaxed it. r²SCAN in VASP at 420 eV (PAW, Γ point, dipole correction) then relaxed it for up to 12 steps, towards 0.12 eV/Å. Atoms tagged 0 stayed where the potentials put them, and those tagged 2 moved as one body. A threshold shift is the vacuum step of a blank, which is the same stack with a layer of HfO₂, less this stack's. The learned potential is poor for open 4f shells, so it melted Lu in place of Yb, and only the DFT relaxation tells the two apart. There Yb is trivalent, with its 4f electrons held in the core, so their levels are left out of the gap. Our DFT code has no PAW file of Eu, Gd or Yb with 4f in the core, so VASP calculated these cells. The undoped ones are our DFT code's.", "check_against_measurements": "This method missed its check: for six elements, differences between mean shifts were 0.32 V off, where 0.25 was allowed and predicting no change gives 0.44. That supports a large change's direction, and not its size. The other quantities are unchecked. No measured shift was compared for Yb.", "limits": "There is no silicon channel, gate metal or fixed charge, and the layer was put at the interface by hand. The potentials have no explicit long-range electrostatics. PET-MAD's energies favour large dipoles more than r²SCAN's do, so it probably exaggerates differences between layers. The slab's free faces can set its gap. The melt's height is fixed by an assumed volume for each oxide, which the added thickness mostly repeats.", "note": "This is one small glass. Its step scatters from glass to glass by 0.6 to 1.2 V, depending on the layer, so only the mean of many is a prediction. A state's shares are of its weight inside VASP's PAW spheres, and another division would give other shares.", "zero_of_the_shifts": "The blank only adds HfO₂ to HfO₂, which should shift nothing, yet its vacuum step lies 0.26 ± 0.05 V from that of the stack with no layer, for an unknown cause. So the zero of these shifts is unsure by about that much, and those from the blank were mostly more negative than the measured ones.", "threshold_shift_of_all_cells_V": {"mean": -0.272, "standard_error": 0.088, "cells": 127, "mean_from_the_stack_with_no_layer": -0.004}, "r2SCAN": {"vacuum_step_hafnia_less_silica_eV": -2.81, "slab_gap_eV": 2.997, "highest_filled_state_shares": {"O": 0.92, "Si": 0.01, "Hf": 0.02, "Yb": 0.06}, "lowest_empty_state_shares": {"O": 0.15, "Si": 0.0, "Hf": 0.85, "Yb": 0.0}, "threshold_shift_V": 1.834, "largest_force_left_eV_per_angstrom": 0.889, "dopants": {"Yb": {"effective_coordination_number": 5.58, "oxygen_bond_angstrom": 2.208, "share_of_its_oxygens_on_Si": 0.34, "share_of_its_oxygens_on_Hf": 0.69}}, "Si_O_Si_bridges": 43, "oxygens_on_one_Si": 10, "O_O_bonds": 0}, "structure_from_the_learned_potentials": {"cell_angstrom": [10.5, 10.5, 29.0], "elements": "O O O O O O Si O Si Si Si O O O O O Si Si Si O O O O O O Si Si Si O O O Si O O O O Si O O O O Si O O O O Si Si O O Si Si O O Si O O O O O Si Si Si Si O O O Si O O O Si O O Hf O O Hf O Hf O O O Hf O Hf O O O O Hf O Hf Hf Hf Hf O O O O O O Hf O O O Hf O Hf O O O O Hf O O Hf Hf O O O Hf O O Hf O Hf O O O Hf Hf O O O Hf Hf O O O O Hf O O O O Yb Yb Yb O O O O O O Yb O Yb Yb O O Yb O Yb", "tags": "10111001101101000101001001100010000101111001000010001111001111100101010121112212222122111221211121121122211112112222121221122112211122122111222111111111111111111111", "positions_angstrom": [[7.887, 2.653, 9.616], [5.072, 6.774, 6.326], [6.093, 5.502, 9.245], [8.14, 4.262, 11.606], [0.809, 8.39, 11.881], [7.881, 7.636, 5.989], [1.552, 8.604, 6.332], [6.194, 7.666, 10.852], [4.492, 5.3, 9.457], [4.148, 9.952, 6.164], [7.678, 0.039, 11.326], [3.971, 6.556, 10.298], [2.979, 3.093, 6.234], [3.522, 3.058, 12.501], [3.766, 5.393, 8.056], [9.77, 1.144, 8.421], [4.413, 2.364, 6.465], [4.693, 7.447, 11.439], [8.202, 1.289, 8.825], [4.144, 3.877, 10.096], [1.189, 4.68, 7.816], [5.832, 3.13, 6.157], [0.814, 0.409, 12.476], [2.469, 7.542, 7.196], [9.342, 5.638, 5.268], [7.76, 3.262, 16.734], [4.468, 10.376, 11.501], [9.357, 4.074, 5.715], [6.7, 7.83, 8.181], [0.802, 9.751, 7.195], [0.961, 6.725, 9.717], [0.252, 5.694, 8.676], [4.373, 0.968, 5.617], [9.897, 6.681, 7.676], [2.63, 5.498, 5.733], [8.292, 6.578, 10.033], [3.447, 0.871, 8.618], [8.178, 1.498, 11.902], [0.513, 10.02, 9.898], [5.987, 2.628, 11.482], [10.019, 6.067, 11.868], [7.42, 2.819, 6.437], [1.883, 1.278, 8.435], [5.132, 5.004, 12.282], [0.444, 3.66, 5.627], [4.423, 2.023, 8.054], [1.805, 4.212, 6.359], [0.62, 0.262, 8.435], [6.113, 10.3, 11.735], [3.784, 10.035, 7.757], [9.432, 7.019, 6.136], [6.34, 7.835, 6.603], [3.889, 8.875, 11.198], [9.901, 4.683, 9.624], [6.813, 6.932, 9.542], [2.155, 6.269, 12.049], [8.34, 2.939, 5.029], [7.462, 1.465, 7.37], [4.415, 7.318, 13.024], [3.92, 0.703, 10.19], [4.728, 3.624, 11.599], [9.024, 5.36, 10.814], [0.869, 6.806, 11.344], [3.541, 6.37, 6.782], [8.438, 3.956, 7.113], [7.657, 0.046, 9.681], [2.795, 9.296, 5.459], [7.552, 2.818, 11.19], [5.598, 9.187, 6.039], [8.978, 9.62, 11.699], [0.24, 7.899, 5.592], [0.11, 9.858, 11.486], [7.766, 3.162, 21.953], [8.925, 6.46, 18.296], [10.395, 4.903, 18.386], [3.792, 1.405, 20.291], [7.766, 10.164, 21.954], [3.928, 1.409, 22.45], [0.722, 3.684, 19.696], [1.262, 6.658, 23.545], [7.81, 1.411, 23.91], [10.294, 6.66, 22.151], [10.294, 3.16, 22.153], [7.546, 3.292, 19.919], [2.557, 4.908, 23.921], [1.263, 3.158, 23.546], [2.188, 6.705, 14.471], [3.689, 0.184, 12.897], [3.673, 6.764, 18.2], [7.81, 4.91, 23.908], [6.517, 3.157, 23.54], [3.453, 4.892, 20.254], [9.18, 4.909, 22.438], [2.553, 3.043, 19.84], [2.626, 6.706, 19.846], [7.549, 10.22, 19.798], [0.116, 1.408, 23.966], [1.746, 3.77, 14.283], [1.515, 1.19, 19.158], [5.37, 1.407, 23.971], [7.061, 8.613, 16.065], [9.142, 10.188, 18.558], [1.263, 10.157, 23.546], [0.116, 4.91, 23.967], [2.516, 6.662, 21.964], [6.312, 4.905, 19.765], [5.607, 8.551, 17.472], [8.867, 4.919, 20.32], [2.78, 10.139, 19.77], [10.292, 10.158, 22.154], [9.023, 1.573, 20.247], [0.023, 0.615, 16.767], [5.041, 10.158, 22.158], [6.517, 6.657, 23.539], [2.557, 1.412, 23.922], [5.37, 8.407, 23.971], [2.619, 7.131, 16.248], [9.18, 1.409, 22.438], [0.518, 3.198, 17.244], [2.515, 3.163, 21.963], [7.767, 6.662, 21.953], [7.468, 6.606, 19.772], [8.954, 8.33, 20.284], [2.558, 8.411, 23.92], [3.929, 8.408, 22.448], [6.602, 10.426, 17.864], [2.171, 3.696, 16.141], [5.37, 4.908, 23.971], [7.809, 8.41, 23.908], [3.911, 10.213, 18.088], [10.147, 8.257, 18.592], [10.225, 1.688, 18.414], [0.116, 8.407, 23.968], [5.041, 3.158, 22.158], [2.71, 1.738, 15.655], [6.517, 10.157, 23.54], [9.18, 8.408, 22.438], [1.232, 5.624, 17.035], [6.471, 1.529, 19.9], [6.478, 8.459, 19.589], [5.041, 6.657, 22.156], [3.928, 4.908, 22.45], [2.515, 10.164, 21.964], [8.038, 1.823, 16.125], [2.012, 8.992, 15.405], [8.726, 3.34, 18.186], [2.624, 8.486, 13.302], [5.134, 1.516, 18.26], [8.457, 10.242, 16.472], [8.02, 4.655, 15.995], [6.293, 3.243, 17.524], [3.552, 3.18, 18.093], [6.428, 6.636, 17.75], [4.371, 8.069, 16.083], [0.711, 6.591, 19.414], [4.908, 5.01, 17.842], [9.642, 8.292, 16.681], [2.249, 1.731, 13.446], [3.327, 5.234, 13.453], [3.73, 5.069, 15.978], [1.526, 9.005, 18.602], [2.034, 0.042, 16.674], [3.602, 8.403, 20.384], [8.087, 6.775, 16.346]]}, "structure_after_r2SCAN": {"cell_angstrom": [10.5, 10.5, 29.0], "elements": "O O O O O O Si O Si Si Si O O O O O Si Si Si O O O O O O Si Si Si O O O Si O O O O Si O O O O Si O O O O Si Si O O Si Si O O Si O O O O O Si Si Si Si O O O Si O O O Si O O Hf O O Hf O Hf O O O Hf O Hf O O O O Hf O Hf Hf Hf Hf O O O O O O Hf O O O Hf O Hf O O O O Hf O O Hf Hf O O O Hf O O Hf O Hf O O O Hf Hf O O O Hf Hf O O O O Hf O O O O Yb Yb Yb O O O O O O Yb O Yb Yb O O Yb O Yb", "tags": "10111001101101000101001001100010000101111001000010001111001111100101010121112212222122111221211121121122211112112222121221122112211122122111222111111111111111111111", "positions_angstrom": [[7.818, 2.617, 9.655], [5.072, 6.774, 6.326], [6.044, 5.535, 9.293], [8.16, 4.269, 11.619], [1.014, 8.263, 11.786], [7.881, 7.636, 5.989], [1.552, 8.604, 6.332], [6.164, 7.671, 10.896], [4.44, 5.33, 9.488], [4.148, 9.952, 6.164], [7.769, 0.019, 11.333], [3.923, 6.626, 10.301], [2.979, 3.093, 6.234], [3.572, 3.149, 12.674], [3.766, 5.393, 8.056], [9.77, 1.144, 8.421], [4.413, 2.364, 6.465], [4.648, 7.471, 11.466], [8.202, 1.289, 8.825], [4.2, 3.911, 10.198], [1.189, 4.68, 7.816], [5.832, 3.13, 6.157], [0.999, 0.136, 12.523], [2.469, 7.542, 7.196], [9.342, 5.638, 5.268], [6.467, 3.627, 16.319], [4.55, 10.462, 11.507], [9.357, 4.074, 5.715], [6.7, 7.83, 8.181], [0.802, 9.751, 7.195], [0.917, 6.767, 9.678], [0.252, 5.694, 8.676], [4.373, 0.968, 5.617], [9.897, 6.681, 7.676], [2.63, 5.498, 5.733], [8.259, 6.595, 10.042], [3.447, 0.871, 8.618], [8.221, 1.493, 11.923], [0.53, 10.016, 9.901], [6.007, 2.7, 11.663], [9.973, 6.149, 11.868], [7.42, 2.819, 6.437], [1.883, 1.278, 8.435], [5.082, 5.131, 12.388], [0.444, 3.66, 5.627], [4.423, 2.023, 8.054], [1.805, 4.212, 6.359], [0.62, 0.262, 8.435], [6.196, 10.311, 11.778], [3.784, 10.035, 7.757], [9.432, 7.019, 6.136], [6.34, 7.835, 6.603], [3.932, 8.96, 11.272], [9.881, 4.7, 9.633], [6.786, 6.952, 9.558], [2.032, 5.569, 11.668], [8.34, 2.939, 5.029], [7.462, 1.465, 7.37], [4.221, 7.343, 13.037], [3.974, 0.736, 10.185], [4.752, 3.721, 11.728], [9.014, 5.394, 10.822], [0.929, 6.644, 11.312], [3.541, 6.37, 6.782], [8.438, 3.956, 7.113], [7.729, 0.017, 9.7], [2.795, 9.296, 5.459], [7.554, 2.829, 11.237], [5.598, 9.187, 6.039], [9.063, 9.586, 11.747], [0.24, 7.899, 5.592], [0.205, 9.682, 11.46], [6.386, 3.518, 21.366], [7.558, 6.766, 17.665], [9.114, 5.27, 17.675], [2.389, 1.764, 19.745], [6.385, 10.52, 21.366], [2.547, 1.765, 21.863], [-0.414, 4.622, 19.224], [-0.119, 7.014, 22.958], [6.429, 1.767, 23.323], [8.913, 7.016, 21.564], [8.912, 3.516, 21.566], [6.217, 3.619, 19.342], [1.176, 5.264, 23.334], [-0.118, 3.514, 22.959], [1.707, 6.954, 13.843], [3.764, 0.367, 12.88], [2.321, 7.195, 17.61], [6.429, 5.266, 23.321], [5.136, 3.513, 22.953], [2.24, 5.291, 19.653], [7.799, 5.265, 21.85], [1.123, 3.424, 19.3], [1.248, 7.032, 19.27], [6.112, 10.608, 19.208], [-1.265, 1.764, 23.379], [1.159, 3.719, 13.836], [-0.013, 1.714, 18.845], [3.989, 1.763, 23.384], [5.508, 8.949, 15.522], [7.636, 10.544, 17.901], [-0.118, 10.513, 22.959], [-1.265, 5.265, 23.38], [1.135, 7.018, 21.377], [5.009, 5.277, 19.291], [4.14, 8.918, 16.961], [7.492, 5.286, 19.781], [1.277, 10.556, 19.28], [8.912, 10.514, 21.567], [7.62, 1.899, 19.659], [-1.273, 0.824, 16.152], [3.66, 10.514, 21.571], [5.136, 7.013, 22.952], [1.176, 1.768, 23.335], [3.988, 8.763, 23.384], [1.29, 7.224, 15.663], [7.799, 1.765, 21.851], [-0.645, 3.404, 16.821], [1.134, 3.519, 21.376], [6.386, 7.018, 21.366], [6.177, 6.949, 19.193], [7.624, 8.655, 19.686], [1.177, 8.766, 23.332], [2.548, 8.764, 21.861], [5.114, 10.752, 17.295], [1.106, 3.825, 15.732], [3.989, 5.264, 23.384], [6.428, 8.766, 23.32], [2.475, 10.495, 17.678], [8.703, 8.656, 17.927], [8.802, 1.912, 17.718], [-1.266, 8.763, 23.381], [3.66, 3.514, 21.571], [1.844, 1.772, 15.486], [5.136, 10.513, 22.953], [7.8, 8.764, 21.85], [-0.018, 5.714, 16.232], [5.069, 1.878, 19.328], [5.124, 8.813, 19.041], [3.66, 7.013, 21.569], [2.547, 5.264, 21.862], [1.134, 10.52, 21.376], [6.847, 2.164, 15.815], [0.224, 8.751, 15.21], [7.515, 3.724, 17.691], [2.671, 8.88, 13.313], [3.664, 1.819, 17.691], [6.991, 10.517, 15.801], [6.716, 4.979, 15.529], [5.037, 3.589, 17.171], [2.222, 3.517, 17.634], [4.998, 6.991, 17.217], [2.804, 8.829, 15.49], [-0.55, 7.098, 18.463], [3.57, 5.346, 17.611], [8.056, 8.637, 16.061], [2.114, 1.858, 13.285], [3.048, 5.305, 13.357], [2.652, 5.207, 15.653], [-0.057, 9.662, 18.119], [0.675, -0.002, 16.132], [2.098, 8.757, 19.815], [6.57, 7.112, 15.705]]}, "run_times": ["melt and quench of 2 cells with the learned potential PET-MAD, 64 runs (164 atoms): 2,050 to 5,884 s each on 4 vCPUs (AMD EPYC, Intel Xeon).", "r²SCAN relaxation in VASP, 128 runs (164 atoms): 921 to 14,231 s each on 16 vCPUs (AMD EPYC, Intel Xeon).", "HSE06 single point in VASP, 4 runs (164 atoms): 1,206 to 1,840 s each on 16 vCPUs (AMD EPYC)."]}